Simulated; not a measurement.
{"formula": "TlRuF5", "space_group": "C2/c", "property": "refractive index and optical absorption", "method": {"name": "r²SCAN by independent particles, moved to HSE06's gap, without excitons, local fields, phonons or spin–orbit coupling", "program": "dft", "known_error": "We have no test on magnets, and in our tests on 54 other crystals with direct gaps over 1.2 eV, it missed the refractive index measured below the gap by 3% on average."}, "notes": ["Spin–orbit coupling, which is left out, may change the gap and this spectrum.", "The onsets share the error of HSE06's gap. In our one test on a magnet of a 4d or 5d metal HSE06's gap was about 2 eV wider than the measured one, and in 44 magnetic insulators of 3d metals it missed by 0.7 eV on average.", "The remaining notes are on the crystal's structure and ground state.", "The magnetic orders were compared without spin–orbit coupling, which is strong on Ru, and can change which is lowest.", "r²SCAN can choose the wrong magnetic order, or give one to a crystal that really has none."], "caution": "Some of these results are doubtful; see the notes after them.", "values": {"refractive_index_at_long_wavelengths": 1.84, "electronic_permittivity": 3.39, "refractive_index_at_589_nm": 1.93, "refractive_index_at_589_nm_by_polarisation": {"along b": 1.86, "nearly perpendicular to the bc plane": 1.89, "at 3° from c": 2.04}, "birefringence_at_long_wavelengths": 0.102, "birefringence_at_589_nm": 0.182, "abbe_number": null, "onset_of_direct_absorption_at_1_per_μm_eV": 2.42, "onset_above_band_gap_eV": 0.04, "onset_of_direct_absorption_at_10_per_μm_eV": 3.42, "direct_absorption_at_589_nm_per_μm": 0, "efficiency_of_an_ideal_solar_cell_0.5_μm_thick_by_direct_absorption_percent": 9.8}, "structure": {"cell": {"a": 7.913, "b": 7.737, "c": 7.468, "beta": 94.14}, "sites": [["Tl", "4e", 0, 0.5157, 0.25], ["Ru", "4a", 0, 0, 0], ["F", "4e", 0, -0.0895, 0.25], ["F", "8f", 0.0741, 0.2274, 0.0743], ["F", "8f", 0.2295, 0.061, 0.4936]], "relaxed_in": "r²SCAN", "starting_structure": "a calculated one from the Alexandria database"}, "ground_state": {"method": "r²SCAN", "program": "dft", "energy_above_hull_meV_per_atom": 12, "magnetic_order": "antiferromagnetic"}, "notes_on_the_results": {"notes": ["Every transition is moved up by 1.73 eV, which makes the least direct gap 2.42 eV, as in HSE06. The band gap in HSE06 is 2.37 eV, and without phonons nothing is absorbed between the two.", "The transition across r²SCAN's least direct gap is forbidden or nearly so: its Kane energy 2|p|²/m is under 0.01 eV. No transition at that point up to 3.0 eV higher has a mean Kane energy of 1 eV.", "The polarisations' onsets lie close together: their spread, from where one reaches 1 per μm to where all do, is 0.01 eV.", "Up to 9 eV, the mean ε₂, smoothed by 0.1 eV, has 6 peaks, of which the lowest in energy and the most prominent are 0.44 at 2.9 eV, 2.3 at 3.6 eV, 2.9 at 6.6 eV and 2.4 at 7.4 eV.", "The mean index rises by 0.0622 from 656 to 486 nm, for an Abbe number of 15.0, which doesn't count, since the crystal absorbs at or near those wavelengths.", "Sunlight (AM1.5G) offers 7.8 mA/cm² above the band gap of 2.37 eV, of which a film 500 nm thick on a mirror, with no reflection at its front, absorbs 5.2. With only the radiative loss of a perfect absorber with that gap, a film's efficiency would be 9.8%. That is as uncertain as the absorption near the edge.", "The shift exceeds the gap that it corrects, so the strength of the absorption near the edge is uncertain. Where that absorption is strong, the index is uncertain too, even at long wavelengths. In a magnet one shift for all transitions is crude, and those within an ion's own shell, which colour many such crystals, are missing. With Tl, spin–orbit coupling could lower the edge by anything from almost nothing to about 1.2 eV, and no value from this spectrum is corrected for that. If p, d or f levels of Tl form a band edge, spin–orbit coupling mixes them, which can brighten a weak or forbidden transition, though not one that parity forbids.", "The remaining notes are on the crystal's structure and ground state.", "The crystal's relaxation moved far from the starting structure.", "Against the structure on which the magnetic orders were first compared, the lowest one's relaxation strains the crystal by up to 2.1% and shifts atoms by up to 0.07 Å.", "Without a U, the gap in r²SCAN of a compound with moments on an open d shell can be several times too narrow."]}, "run_times": {"this_property": ["HSE06 single point with band energies (28 atoms, 3×3×3 k-mesh, bands at 9 k-points, spin-polarised): 1.9 min on 16 vCPUs (AMD EPYC).", "r²SCAN single point with independent-particle optics (28 atoms, 96 k-points, 48-point k-mesh for the optics, 241 bands, k·p interpolation between the k-points, spin-polarised): 90 s on 16 vCPUs (AMD EPYC).", "r²SCAN single point with independent-particle optics (28 atoms, 96 k-points, 1 k-point for the optics, 58 empty bands, spin-polarised): 2.1 min on 16 vCPUs (Intel Xeon).", "Together these used 87 vCPU-minutes."]}}